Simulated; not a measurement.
{"material": "amorphous Al₀.₈Hf₀.₂O₀.₉₇N₀.₄₂ on GaN", "family": "amorphous insulators on GaN and silicon carbide", "design": {"channel": "GaN", "host": "Al", "guest": "Hf", "share": 0.2, "nitrogen": 0.3}, "what": "one periodic stack of amorphous Al₀.₈Hf₀.₂O₀.₉₇N₀.₄₂ and GaN(0001), with two interfaces", "formula": "Al43Ga120Hf11H18N145O58", "method": "Quenched from the melt with the learned potential PET-MAD, and partly relaxed in r²SCAN with the channel's inner planes held. The barriers use this stack's line-up, HSE06 edges for the channel, and dielectric-dependent PBE0 edges for the vibrating glass. The channel is two mirrored halves, whose backs are capped with hydrogen and face each other across a gap.", "check_against_measurements": {"summary": "Barriers for holes were compared with 18 photoemission values from three groups, mostly of simple oxides on GaN. A change of insulator within one group's values was 0.63 eV off, against 1.03 eV for predicting no change, but among the metal oxides alone it was hardly better than predicting no change. Barriers for electrons failed the same check (1.6 eV off, no better than no change), and oxynitrides, the interface's own dipole and the other properties are unchecked.", "properties": {"barrier for holes": {"bar": "missed, with an error in a change of 0.63 eV, where 0.5 was allowed and predicting no change gives 1.03", "least_change_taken_as_resolved": "0.65 eV"}}, "failed": {"barrier for electrons": "an error in a change of 1.63 eV, against a bar of 0.50 and 1.60 for predicting no change"}}, "known_limit": "Against 12 measured cases on GaN and SiC, ten of this method's conduction edges were within about 0.8 eV, as often high as low. MgO's was about 3 eV too low, and that of an oxide of Al and Ti 1.5 eV too high. So a change in the barrier for electrons between insulators was no better than predicting none.", "caveats": ["By our own rule, a cell is partly crystallised if its cations' strongest Bragg peak is over half a perfect crystal's. Glassy ones have 0.15 to 0.4 of it, and some lie between.", "The hybrid's gaps of these glasses can miss those of real films by about 2 eV either way. Silica's is 9.9 eV against a measured 8.9 (Afanas'ev and Stesmans, 2000), and MgO's barriers on GaN are 2.3 eV for holes and 0.1 for electrons, against a measured 1.2 and 2.8 (Supardan and colleagues, 2019)."], "against_photoemission": "This very pair wasn't compared. In the check's Al₂O₃ on GaN, the insulator's conduction edge over the channel's valence edge is 0.13 eV above the median of 3 series of measurements (whose values span 0.8 eV), and the barrier for holes is within 0.1 eV of the median of 2 series of measurements (whose values span 0.8 eV). Nitrogen moves the valence edge, and this design may miss by another amount.", "quench_ps": 13.8, "partly_crystallised": false, "strongest_bragg_peak_of_the_cations": 0.195, "barriers_ev": {"electrons": 1.6, "holes": 0.372}, "r2scan_gap_at_one_k_point_ev": 2.073, "largest_force_left_ev_angstrom": 0.08, "structure_from_learned_potential": {"lattice_angstrom": [[9.567, 5.524, 0.0], [-9.567, 5.524, 0.0], [0.0, 0.0, 45.865]], "sites_fractional": [["Ga", 0.0034, 0.5064, 0.6119], ["Ga", 0.1731, 0.8412, 0.6112], ["Ga", 0.0049, 0.0084, 0.6144], ["Ga", 0.1688, 0.3378, 0.6129], ["Ga", 0.3344, 0.6733, 0.607], ["Ga", 0.3383, 0.1747, 0.6113], ["Ga", 0.5034, 0.5099, 0.6133], ["Ga", 0.6744, 0.8423, 0.6126], ["Ga", 0.5001, 0.0085, 0.6131], ["Ga", 0.6731, 0.3415, 0.6082], ["Ga", 0.8355, 0.6718, 0.611], ["Ga", 0.838, 0.173, 0.6116], ["N", 0.1653, 0.6728, 0.5961], ["N", 0.3363, 0.0079, 0.5971], ["N", 0.1701, 0.1715, 0.5985], ["N", 0.3356, 0.5029, 0.5969], ["N", 0.5075, 0.8443, 0.599], ["N", 0.5037, 0.3428, 0.598], ["N", 0.6701, 0.6743, 0.5979], ["N", 0.8389, 0.0068, 0.5982], ["N", 0.67, 0.1702, 0.5979], ["N", 0.8389, 0.5084, 0.5966], ["N", 0.0034, 0.8406, 0.5996], ["N", 0.0032, 0.339, 0.5977], ["Ga", 0.1653, 0.667, 0.5543], ["Ga", 0.3338, 0.001, 0.5549], ["Ga", 0.1667, 0.1671, 0.5556], ["Ga", 0.3334, 0.4989, 0.5549], ["Ga", 0.5023, 0.836, 0.5553], ["Ga", 0.4997, 0.3348, 0.5551], ["Ga", 0.6665, 0.6672, 0.5553], ["Ga", 0.8345, 0.0008, 0.5555], ["Ga", 0.6671, 0.1662, 0.5551], ["Ga", 0.8349, 0.5016, 0.5545], ["Ga", 0.0007, 0.8349, 0.5558], ["Ga", 0.0008, 0.3342, 0.5553], ["N", 0.0, 0.5, 0.5412], ["N", 0.1667, 0.8333, 0.5412], ["N", 0.0, 0.0, 0.5412], ["N", 0.1667, 0.3333, 0.5412], ["N", 0.3333, 0.6667, 0.5412], ["N", 0.3333, 0.1667, 0.5412], ["N", 0.5, 0.5, 0.5412], ["N", 0.6667, 0.8333, 0.5412], ["N", 0.5, 0.0, 0.5412], ["N", 0.6667, 0.3333, 0.5412], ["N", 0.8333, 0.6667, 0.5412], ["N", 0.8333, 0.1667, 0.5412], ["Ga", 0.0, 0.5, 0.4985], ["Ga", 0.1667, 0.8333, 0.4985], ["Ga", 0.0, 0.0, 0.4985], ["Ga", 0.1667, 0.3333, 0.4985], ["Ga", 0.3333, 0.6667, 0.4985], ["Ga", 0.3333, 0.1667, 0.4985], ["Ga", 0.5, 0.5, 0.4985], ["Ga", 0.6667, 0.8333, 0.4985], ["Ga", 0.5, 0.0, 0.4985], ["Ga", 0.6667, 0.3333, 0.4985], ["Ga", 0.8333, 0.6667, 0.4985], ["Ga", 0.8333, 0.1667, 0.4985], ["N", 0.1667, 0.6667, 0.4845], ["N", 0.3333, 1.0, 0.4845], ["N", 0.1667, 0.1667, 0.4845], ["N", 0.3333, 0.5, 0.4845], ["N", 0.5, 0.8333, 0.4845], ["N", 0.5, 0.3333, 0.4845], ["N", 0.6667, 0.6667, 0.4845], ["N", 0.8333, 1.0, 0.4845], ["N", 0.6667, 0.1667, 0.4845], ["N", 0.8333, 0.5, 0.4845], ["N", 0.0, 0.8333, 0.4845], ["N", 1.0, 0.3333, 0.4845], ["Ga", 0.1667, 0.6667, 0.4419], ["Ga", 0.3333, 1.0, 0.4419], ["Ga", 0.1667, 0.1667, 0.4419], ["Ga", 0.3333, 0.5, 0.4419], ["Ga", 0.5, 0.8333, 0.4419], ["Ga", 0.5, 0.3333, 0.4419], ["Ga", 0.6667, 0.6667, 0.4419], ["Ga", 0.8333, 1.0, 0.4419], ["Ga", 0.6667, 0.1667, 0.4419], ["Ga", 0.8333, 0.5, 0.4419], ["Ga", 0.0, 0.8333, 0.4419], ["Ga", 1.0, 0.3333, 0.4419], ["N", 0.0, 0.5, 0.4279], ["N", 0.1667, 0.8333, 0.4279], ["N", 0.0, 0.0, 0.4279], ["N", 0.1667, 0.3333, 0.4279], ["N", 0.3333, 0.6667, 0.4279], ["N", 0.3333, 0.1667, 0.4279], ["N", 0.5, 0.5, 0.4279], ["N", 0.6667, 0.8333, 0.4279], ["N", 0.5, 0.0, 0.4279], ["N", 0.6667, 0.3333, 0.4279], ["N", 0.8333, 0.6667, 0.4279], ["N", 0.8333, 0.1667, 0.4279], ["Ga", 0.0, 0.5, 0.3852], ["Ga", 0.1667, 0.8333, 0.3852], ["Ga", 0.0, 0.0, 0.3852], ["Ga", 0.1667, 0.3333, 0.3852], ["Ga", 0.3333, 0.6667, 0.3852], ["Ga", 0.3333, 0.1667, 0.3852], ["Ga", 0.5, 0.5, 0.3852], ["Ga", 0.6667, 0.8333, 0.3852], ["Ga", 0.5, 0.0, 0.3852], ["Ga", 0.6667, 0.3333, 0.3852], ["Ga", 0.8333, 0.6667, 0.3852], ["Ga", 0.8333, 0.1667, 0.3852], ["N", 0.1667, 0.6667, 0.3713], ["N", 0.3333, 1.0, 0.3713], ["N", 0.1667, 0.1667, 0.3713], ["N", 0.3333, 0.5, 0.3713], ["N", 0.5, 0.8333, 0.3713], ["N", 0.5, 0.3333, 0.3713], ["N", 0.6667, 0.6667, 0.3713], ["N", 0.8333, 1.0, 0.3713], ["N", 0.6667, 0.1667, 0.3713], ["N", 0.8333, 0.5, 0.3713], ["N", 0.0, 0.8333, 0.3713], ["N", 1.0, 0.3333, 0.3713], ["H", 0.3333, 1.0, 0.349], ["H", 0.1667, 0.1667, 0.349], ["H", 0.3333, 0.5, 0.349], ["H", 0.5, 0.8333, 0.349], ["H", 0.6667, 0.6667, 0.349], ["H", 0.6667, 0.1667, 0.349], ["H", 0.8333, 0.5, 0.349], ["H", 0.0, 0.8333, 0.349], ["H", 1.0, 0.3333, 0.349], ["Ga", 0.0024, 0.4982, 0.0029], ["Ga", 0.1692, 0.8293, 0.9978], ["Ga", 0.9949, 0.9931, 0.0025], ["Ga", 0.162, 0.3247, 0.9976], ["Ga", 0.3358, 0.6605, 0.9997], ["Ga", 0.3264, 0.1553, 0.9972], ["Ga", 0.4967, 0.4934, 0.9969], ["Ga", 0.6654, 0.8281, 0.0011], ["Ga", 0.4993, 0.9925, 0.0017], ["Ga", 0.6633, 0.3297, 0.0024], ["Ga", 0.8289, 0.6565, 0.9978], ["Ga", 0.8339, 0.1629, 0.0037], ["N", 0.1704, 0.6651, 0.0146], ["N", 0.3336, 0.9949, 0.0136], ["N", 0.1639, 0.162, 0.0136], ["N", 0.3306, 0.4899, 0.0125], ["N", 0.4996, 0.8275, 0.0148], ["N", 0.4933, 0.3267, 0.0125], ["N", 0.6618, 0.6584, 0.0133], ["N", 0.8284, 0.9941, 0.0156], ["N", 0.6639, 0.163, 0.0147], ["N", 0.8321, 0.4948, 0.0142], ["N", 0.9983, 0.8245, 0.0127], ["N", 0.0026, 0.3302, 0.0151], ["Ga", 0.1682, 0.6678, 0.0567], ["Ga", 0.3327, 0.9995, 0.0562], ["Ga", 0.1671, 0.1671, 0.0562], ["Ga", 0.3331, 0.4983, 0.0557], ["Ga", 0.4998, 0.8323, 0.0571], ["Ga", 0.4978, 0.3326, 0.0559], ["Ga", 0.6657, 0.6648, 0.0561], ["Ga", 0.8325, 0.9987, 0.0577], ["Ga", 0.6659, 0.1662, 0.0574], ["Ga", 0.8334, 0.5002, 0.0569], ["Ga", 0.0002, 0.8312, 0.0559], ["Ga", 0.0018, 0.3335, 0.0573], ["N", 0.0, 0.5, 0.0706], ["N", 0.1667, 0.8333, 0.0706], ["N", 0.0, 0.0, 0.0706], ["N", 0.1667, 0.3333, 0.0706], ["N", 0.3333, 0.6667, 0.0706], ["N", 0.3333, 0.1667, 0.0706], ["N", 0.5, 0.5, 0.0706], ["N", 0.6667, 0.8333, 0.0706], ["N", 0.5, 0.0, 0.0706], ["N", 0.6667, 0.3333, 0.0706], ["N", 0.8333, 0.6667, 0.0706], ["N", 0.8333, 0.1667, 0.0706], ["Ga", 0.0, 0.5, 0.1133], ["Ga", 0.1667, 0.8333, 0.1133], ["Ga", 0.0, 0.0, 0.1133], ["Ga", 0.1667, 0.3333, 0.1133], ["Ga", 0.3333, 0.6667, 0.1133], ["Ga", 0.3333, 0.1667, 0.1133], ["Ga", 0.5, 0.5, 0.1133], ["Ga", 0.6667, 0.8333, 0.1133], ["Ga", 0.5, 0.0, 0.1133], ["Ga", 0.6667, 0.3333, 0.1133], ["Ga", 0.8333, 0.6667, 0.1133], ["Ga", 0.8333, 0.1667, 0.1133], ["N", 0.1667, 0.6667, 0.1272], ["N", 0.3333, 1.0, 0.1272], ["N", 0.1667, 0.1667, 0.1272], ["N", 0.3333, 0.5, 0.1272], ["N", 0.5, 0.8333, 0.1272], ["N", 0.5, 0.3333, 0.1272], ["N", 0.6667, 0.6667, 0.1272], ["N", 0.8333, 1.0, 0.1272], ["N", 0.6667, 0.1667, 0.1272], ["N", 0.8333, 0.5, 0.1272], ["N", 0.0, 0.8333, 0.1272], ["N", 1.0, 0.3333, 0.1272], ["Ga", 0.1667, 0.6667, 0.1699], ["Ga", 0.3333, 1.0, 0.1699], ["Ga", 0.1667, 0.1667, 0.1699], ["Ga", 0.3333, 0.5, 0.1699], ["Ga", 0.5, 0.8333, 0.1699], ["Ga", 0.5, 0.3333, 0.1699], ["Ga", 0.6667, 0.6667, 0.1699], ["Ga", 0.8333, 1.0, 0.1699], ["Ga", 0.6667, 0.1667, 0.1699], ["Ga", 0.8333, 0.5, 0.1699], ["Ga", 0.0, 0.8333, 0.1699], ["Ga", 1.0, 0.3333, 0.1699], ["N", 0.0, 0.5, 0.1838], ["N", 0.1667, 0.8333, 0.1838], ["N", 0.0, 0.0, 0.1838], ["N", 0.1667, 0.3333, 0.1838], ["N", 0.3333, 0.6667, 0.1838], ["N", 0.3333, 0.1667, 0.1838], ["N", 0.5, 0.5, 0.1838], ["N", 0.6667, 0.8333, 0.1838], ["N", 0.5, 0.0, 0.1838], ["N", 0.6667, 0.3333, 0.1838], ["N", 0.8333, 0.6667, 0.1838], ["N", 0.8333, 0.1667, 0.1838], ["Ga", 0.0, 0.5, 0.2265], ["Ga", 0.1667, 0.8333, 0.2265], ["Ga", 0.0, 0.0, 0.2265], ["Ga", 0.1667, 0.3333, 0.2265], ["Ga", 0.3333, 0.6667, 0.2265], ["Ga", 0.3333, 0.1667, 0.2265], ["Ga", 0.5, 0.5, 0.2265], ["Ga", 0.6667, 0.8333, 0.2265], ["Ga", 0.5, 0.0, 0.2265], ["Ga", 0.6667, 0.3333, 0.2265], ["Ga", 0.8333, 0.6667, 0.2265], ["Ga", 0.8333, 0.1667, 0.2265], ["N", 0.1667, 0.6667, 0.2405], ["N", 0.3333, 1.0, 0.2405], ["N", 0.1667, 0.1667, 0.2405], ["N", 0.3333, 0.5, 0.2405], ["N", 0.5, 0.8333, 0.2405], ["N", 0.5, 0.3333, 0.2405], ["N", 0.6667, 0.6667, 0.2405], ["N", 0.8333, 1.0, 0.2405], ["N", 0.6667, 0.1667, 0.2405], ["N", 0.8333, 0.5, 0.2405], ["N", 0.0, 0.8333, 0.2405], ["N", 1.0, 0.3333, 0.2405], ["H", 0.3333, 1.0, 0.2627], ["H", 0.1667, 0.1667, 0.2627], ["H", 0.3333, 0.5, 0.2627], ["H", 0.5, 0.8333, 0.2627], ["H", 0.6667, 0.6667, 0.2627], ["H", 0.6667, 0.1667, 0.2627], ["H", 0.8333, 0.5, 0.2627], ["H", 0.0, 0.8333, 0.2627], ["H", 1.0, 0.3333, 0.2627], ["Al", 0.5237, 0.1659, 0.7373], ["Al", 0.0297, 0.2918, 0.7275], ["Al", 0.1844, 0.6569, 0.9472], ["O", 0.1704, 0.5534, 0.9152], ["Al", 0.3528, 0.7134, 0.7896], ["N", 0.6078, 0.6355, 0.7202], ["O", 0.1722, 0.4211, 0.7457], ["O", 0.528, 0.4448, 0.8142], ["O", 0.3173, 0.8455, 0.6997], ["O", 0.8421, 0.1962, 0.9641], ["N", 0.7438, 0.2627, 0.8634], ["O", 0.1832, 0.0003, 0.6977], ["Al", 0.0027, 0.503, 0.7908], ["Al", 0.3457, 0.8447, 0.7369], ["Al", 0.5351, 0.2185, 0.6657], ["Al", 0.6497, 0.4713, 0.9409], ["Al", 0.5852, 0.2537, 0.8827], ["O", 0.9928, 0.5873, 0.8727], ["O", 0.3096, 0.659, 0.646], ["O", 0.9521, 0.3631, 0.7046], ["Al", 0.2168, 0.4086, 0.7839], ["N", 0.7542, 0.9032, 0.7662], ["Al", 0.7484, 0.7457, 0.7496], ["N", 0.351, 0.6632, 0.9581], ["Al", 0.8437, 0.4278, 0.8878], ["O", 0.0029, 0.893, 0.9183], ["Hf", 0.1688, 0.6758, 0.675], ["O", 0.9586, 0.9856, 0.963], ["Al", 0.3434, 0.2623, 0.7501], ["O", 0.7005, 0.6376, 0.7825], ["O", 0.536, 0.9887, 0.9608], ["N", 0.6674, 0.0757, 0.8075], ["Hf", 0.1244, 0.1091, 0.9362], ["O", 0.6821, 0.3507, 0.6487], ["Al", 0.9435, 0.6805, 0.8455], ["Al", 0.1782, 0.6524, 0.8839], ["O", 0.1735, 0.1571, 0.8457], ["O", 0.8616, 0.1778, 0.6529], ["N", 0.5102, 0.1023, 0.9086], ["O", 0.4614, 0.2623, 0.8598], ["O", 0.757, 0.9912, 0.7039], ["O", 0.3583, 0.1887, 0.6529], ["O", 0.488, 0.4727, 0.9532], ["Al", 0.8367, 0.8885, 0.8758], ["O", 0.3489, 0.871, 0.7957], ["O", 0.4872, 0.0472, 0.6521], ["N", 0.9895, 0.8598, 0.8587], ["O", 0.1923, 0.813, 0.9582], ["O", 0.1874, 0.5616, 0.7921], ["Al", 0.2856, 0.9911, 0.785], ["O", 0.5344, 0.336, 0.7496], ["N", 0.3549, 0.3472, 0.7127], ["O", 0.7113, 0.2304, 0.7377], ["O", 0.2068, 0.8485, 0.6511], ["Al", 0.9979, 0.3417, 0.6673], ["Al", 0.0639, 0.2376, 0.833], ["O", 0.3971, 0.4942, 0.7715], ["N", 0.2414, 0.8379, 0.8954], ["O", 0.5056, 0.8323, 0.9074], ["O", 0.3797, 0.7164, 0.7504], ["O", 0.5075, 0.9942, 0.7437], ["N", 0.7313, 0.4576, 0.7024], ["O", 0.5032, 0.5877, 0.8624], ["O", 0.4154, 0.1076, 0.8122], ["N", 0.7908, 0.6324, 0.9575], ["Al", 0.064, 0.993, 0.8294], ["O", 0.4694, 0.1465, 0.6997], ["N", 0.9888, 0.4989, 0.6536], ["O", 0.6867, 0.3491, 0.8105], ["O", 0.6604, 0.8265, 0.9596], ["Hf", 0.9917, 0.0325, 0.7706], ["Al", 0.4355, 0.924, 0.8898], ["Al", 0.325, 0.5223, 0.6623], ["Hf", 0.7177, 0.043, 0.7414], ["O", 0.9451, 0.3415, 0.8091], ["O", 0.1915, 0.2266, 0.7719], ["Al", 0.5747, 0.4453, 0.7187], ["Hf", 0.3125, 0.4714, 0.9317], ["Al", 0.8609, 0.0331, 0.672], ["N", 0.2348, 0.0864, 0.9007], ["N", 0.8623, 0.3078, 0.9151], ["N", 0.1715, 0.3486, 0.6548], ["N", 0.948, 0.6319, 0.8062], ["Al", 0.0765, 0.8416, 0.7192], ["O", 0.7247, 0.8618, 0.6536], ["O", 0.0178, 0.2897, 0.864], ["O", 0.4767, 0.9122, 0.8531], ["N", 0.2852, 0.1153, 0.9576], ["O", 0.1796, 0.8218, 0.7507], ["N", 0.9428, 0.8299, 0.7458], ["O", 0.2306, 0.3918, 0.8238], ["Al", 0.828, 0.5035, 0.6681], ["O", 0.8114, 0.6445, 0.6521], ["O", 0.0244, 0.6921, 0.6977], ["Al", 0.5091, 0.2847, 0.822], ["Al", 0.7391, 0.5315, 0.8077], ["N", 0.2976, 0.379, 0.8926], ["Al", 0.5092, 0.8231, 0.9452], ["O", 0.2739, 0.5728, 0.6955], ["Al", 0.529, 0.586, 0.7975], ["O", 0.0318, 0.5047, 0.9628], ["O", 0.9258, 0.1682, 0.7533], ["Al", 0.6484, 0.573, 0.8765], ["N", 0.9458, 0.0581, 0.8139], ["Al", 0.3274, 0.9854, 0.6779], ["Al", 0.4866, 0.9936, 0.8191], ["O", 0.3004, 0.6359, 0.8611], ["Al", 0.503, 0.7515, 0.8525], ["O", 0.74, 0.732, 0.8981], ["Al", 0.3097, 0.4794, 0.859], ["O", 0.0359, 0.1778, 0.7011], ["Hf", 0.8188, 0.8059, 0.9392], ["N", 0.5041, 0.7307, 0.8105], ["N", 0.1088, 0.9433, 0.7951], ["O", 0.6993, 0.8566, 0.8516], ["Al", 0.8675, 0.1981, 0.8837], ["O", 0.9349, 0.5002, 0.7562], ["Hf", 0.7215, 0.931, 0.8095], ["Hf", 0.2033, 0.1921, 0.6815], ["N", 0.5001, 0.5477, 0.6543], ["Hf", 0.6744, 0.1786, 0.9406], ["Hf", 0.6725, 0.6804, 0.6748], ["Al", 0.8341, 0.4053, 0.7268], ["Al", 0.1161, 0.9039, 0.8899], ["Al", 0.0218, 0.7695, 0.776], ["N", 0.6743, 0.4394, 0.9006], ["O", 0.6488, 0.3242, 0.9601], ["Hf", 0.373, 0.5455, 0.7288], ["Al", 0.2928, 0.2256, 0.8751], ["N", 0.1421, 0.3121, 0.9531], ["O", 0.757, 0.588, 0.8463], ["O", 0.8672, 0.0414, 0.8947], ["Al", 0.9878, 0.3428, 0.9452], ["Al", 0.3315, 0.0366, 0.927], ["O", 0.0123, 0.0357, 0.6548], ["O", 0.3451, 0.1008, 0.7542], ["Al", 0.7723, 0.2555, 0.8225]]}, "structure_after_r2scan": {"lattice_angstrom": [[9.567, 5.524, 0.0], [-9.567, 5.524, 0.0], [0.0, 0.0, 45.865]], "sites_fractional": [["Ga", 0.0002, 0.5025, 0.6122], ["Ga", 0.1715, 0.8382, 0.6117], ["Ga", 0.0026, 0.0047, 0.6144], ["Ga", 0.166, 0.3337, 0.6132], ["Ga", 0.3322, 0.6704, 0.6076], ["Ga", 0.3366, 0.1723, 0.6118], ["Ga", 0.5011, 0.5074, 0.6135], ["Ga", 0.6733, 0.8397, 0.6129], ["Ga", 0.4983, 0.006, 0.6136], ["Ga", 0.6701, 0.3378, 0.6086], ["Ga", 0.8327, 0.6681, 0.6117], ["Ga", 0.8354, 0.1688, 0.6118], ["N", 0.1635, 0.6701, 0.5964], ["N", 0.3346, 0.0055, 0.5974], ["N", 0.1685, 0.1685, 0.5986], ["N", 0.3334, 0.5004, 0.5971], ["N", 0.5054, 0.8414, 0.5994], ["N", 0.5015, 0.3402, 0.5981], ["N", 0.6684, 0.6716, 0.5981], ["N", 0.8374, 0.004, 0.5981], ["N", 0.6681, 0.1672, 0.598], ["N", 0.8361, 0.5054, 0.5969], ["N", 0.0012, 0.8367, 0.5998], ["N", 0.0008, 0.3356, 0.5979], ["Ga", 0.1651, 0.6668, 0.5546], ["Ga", 0.3336, 0.0008, 0.5552], ["Ga", 0.1667, 0.1669, 0.5558], ["Ga", 0.3331, 0.4986, 0.5551], ["Ga", 0.5021, 0.8357, 0.5557], ["Ga", 0.4994, 0.3346, 0.5553], ["Ga", 0.6664, 0.667, 0.5555], ["Ga", 0.8343, 0.0006, 0.5556], ["Ga", 0.6669, 0.1658, 0.5553], ["Ga", 0.8346, 0.5014, 0.5547], ["Ga", 0.0003, 0.8342, 0.5561], ["Ga", 0.0006, 0.3338, 0.5555], ["N", 0.0, 0.5, 0.5412], ["N", 0.1667, 0.8333, 0.5412], ["N", 0.0, 0.0, 0.5412], ["N", 0.1667, 0.3333, 0.5412], ["N", 0.3333, 0.6667, 0.5412], ["N", 0.3333, 0.1667, 0.5412], ["N", 0.5, 0.5, 0.5412], ["N", 0.6667, 0.8333, 0.5412], ["N", 0.5, 0.0, 0.5412], ["N", 0.6667, 0.3333, 0.5412], ["N", 0.8333, 0.6667, 0.5412], ["N", 0.8333, 0.1667, 0.5412], ["Ga", 0.0, 0.5, 0.4985], ["Ga", 0.1667, 0.8333, 0.4985], ["Ga", 0.0, 0.0, 0.4985], ["Ga", 0.1667, 0.3333, 0.4985], ["Ga", 0.3333, 0.6667, 0.4985], ["Ga", 0.3333, 0.1667, 0.4985], ["Ga", 0.5, 0.5, 0.4985], ["Ga", 0.6667, 0.8333, 0.4985], ["Ga", 0.5, 0.0, 0.4985], ["Ga", 0.6667, 0.3333, 0.4985], ["Ga", 0.8333, 0.6667, 0.4985], ["Ga", 0.8333, 0.1667, 0.4985], ["N", 0.1667, 0.6667, 0.4845], ["N", 0.3333, 1.0, 0.4845], ["N", 0.1667, 0.1667, 0.4845], ["N", 0.3333, 0.5, 0.4845], ["N", 0.5, 0.8333, 0.4845], ["N", 0.5, 0.3333, 0.4845], ["N", 0.6667, 0.6667, 0.4845], ["N", 0.8333, 1.0, 0.4845], ["N", 0.6667, 0.1667, 0.4845], ["N", 0.8333, 0.5, 0.4845], ["N", 0.0, 0.8333, 0.4845], ["N", 1.0, 0.3333, 0.4845], ["Ga", 0.1667, 0.6667, 0.4419], ["Ga", 0.3333, 1.0, 0.4419], ["Ga", 0.1667, 0.1667, 0.4419], ["Ga", 0.3333, 0.5, 0.4419], ["Ga", 0.5, 0.8333, 0.4419], ["Ga", 0.5, 0.3333, 0.4419], ["Ga", 0.6667, 0.6667, 0.4419], ["Ga", 0.8333, 1.0, 0.4419], ["Ga", 0.6667, 0.1667, 0.4419], ["Ga", 0.8333, 0.5, 0.4419], ["Ga", 0.0, 0.8333, 0.4419], ["Ga", 1.0, 0.3333, 0.4419], ["N", 0.0, 0.5, 0.4279], ["N", 0.1667, 0.8333, 0.4279], ["N", 0.0, 0.0, 0.4279], ["N", 0.1667, 0.3333, 0.4279], ["N", 0.3333, 0.6667, 0.4279], ["N", 0.3333, 0.1667, 0.4279], ["N", 0.5, 0.5, 0.4279], ["N", 0.6667, 0.8333, 0.4279], ["N", 0.5, 0.0, 0.4279], ["N", 0.6667, 0.3333, 0.4279], ["N", 0.8333, 0.6667, 0.4279], ["N", 0.8333, 0.1667, 0.4279], ["Ga", 0.0, 0.5, 0.3852], ["Ga", 0.1667, 0.8333, 0.3852], ["Ga", 0.0, 0.0, 0.3852], ["Ga", 0.1667, 0.3333, 0.3852], ["Ga", 0.3333, 0.6667, 0.3852], ["Ga", 0.3333, 0.1667, 0.3852], ["Ga", 0.5, 0.5, 0.3852], ["Ga", 0.6667, 0.8333, 0.3852], ["Ga", 0.5, 0.0, 0.3852], ["Ga", 0.6667, 0.3333, 0.3852], ["Ga", 0.8333, 0.6667, 0.3852], ["Ga", 0.8333, 0.1667, 0.3852], ["N", 0.1667, 0.6667, 0.3713], ["N", 0.3333, 1.0, 0.3713], ["N", 0.1667, 0.1667, 0.3713], ["N", 0.3333, 0.5, 0.3713], ["N", 0.5, 0.8333, 0.3713], ["N", 0.5, 0.3333, 0.3713], ["N", 0.6667, 0.6667, 0.3713], ["N", 0.8333, 1.0, 0.3713], ["N", 0.6667, 0.1667, 0.3713], ["N", 0.8333, 0.5, 0.3713], ["N", 0.0, 0.8333, 0.3713], ["N", 1.0, 0.3333, 0.3713], ["H", 0.3333, 1.0, 0.349], ["H", 0.1667, 0.1667, 0.349], ["H", 0.3333, 0.5, 0.349], ["H", 0.5, 0.8333, 0.349], ["H", 0.6667, 0.6667, 0.349], ["H", 0.6667, 0.1667, 0.349], ["H", 0.8333, 0.5, 0.349], ["H", 0.0, 0.8333, 0.349], ["H", 1.0, 0.3333, 0.349], ["Ga", 0.0034, 0.5025, 0.0007], ["Ga", 0.1749, 0.8361, 0.9974], ["Ga", 0.9944, 0.9948, 0.0014], ["Ga", 0.1605, 0.3245, 0.9973], ["Ga", 0.3314, 0.6589, 0.998], ["Ga", 0.3261, 0.1601, 0.998], ["Ga", 0.4975, 0.4951, 0.997], ["Ga", 0.6649, 0.8284, 0.0015], ["Ga", 0.5017, 0.9922, 0.002], ["Ga", 0.6629, 0.329, 0.0025], ["Ga", 0.8278, 0.6552, 0.9977], ["Ga", 0.8368, 0.1678, 0.0032], ["N", 0.1703, 0.669, 0.0136], ["N", 0.3372, 0.9994, 0.0136], ["N", 0.1616, 0.1623, 0.0141], ["N", 0.3306, 0.4914, 0.0121], ["N", 0.4969, 0.8244, 0.0147], ["N", 0.4946, 0.3293, 0.013], ["N", 0.663, 0.6597, 0.0136], ["N", 0.8287, 0.9965, 0.0152], ["N", 0.6648, 0.1634, 0.0149], ["N", 0.8327, 0.4947, 0.014], ["N", 0.0001, 0.8263, 0.0118], ["N", 0.0047, 0.3363, 0.0148], ["Ga", 0.1681, 0.668, 0.056], ["Ga", 0.3332, 1.0, 0.0562], ["Ga", 0.1663, 0.1671, 0.0563], ["Ga", 0.333, 0.4986, 0.0553], ["Ga", 0.4991, 0.8314, 0.0569], ["Ga", 0.498, 0.3331, 0.056], ["Ga", 0.6657, 0.6649, 0.0561], ["Ga", 0.8327, 0.9992, 0.0574], ["Ga", 0.6661, 0.1662, 0.0573], ["Ga", 0.834, 0.5002, 0.0566], ["Ga", 0.0004, 0.8316, 0.0554], ["Ga", 0.0023, 0.3348, 0.0568], ["N", 0.0, 0.5, 0.0706], ["N", 0.1667, 0.8333, 0.0706], ["N", 0.0, 0.0, 0.0706], ["N", 0.1667, 0.3333, 0.0706], ["N", 0.3333, 0.6667, 0.0706], ["N", 0.3333, 0.1667, 0.0706], ["N", 0.5, 0.5, 0.0706], ["N", 0.6667, 0.8333, 0.0706], ["N", 0.5, 0.0, 0.0706], ["N", 0.6667, 0.3333, 0.0706], ["N", 0.8333, 0.6667, 0.0706], ["N", 0.8333, 0.1667, 0.0706], ["Ga", 0.0, 0.5, 0.1133], ["Ga", 0.1667, 0.8333, 0.1133], ["Ga", 0.0, 0.0, 0.1133], ["Ga", 0.1667, 0.3333, 0.1133], ["Ga", 0.3333, 0.6667, 0.1133], ["Ga", 0.3333, 0.1667, 0.1133], ["Ga", 0.5, 0.5, 0.1133], ["Ga", 0.6667, 0.8333, 0.1133], ["Ga", 0.5, 0.0, 0.1133], ["Ga", 0.6667, 0.3333, 0.1133], ["Ga", 0.8333, 0.6667, 0.1133], ["Ga", 0.8333, 0.1667, 0.1133], ["N", 0.1667, 0.6667, 0.1272], ["N", 0.3333, 1.0, 0.1272], ["N", 0.1667, 0.1667, 0.1272], ["N", 0.3333, 0.5, 0.1272], ["N", 0.5, 0.8333, 0.1272], ["N", 0.5, 0.3333, 0.1272], ["N", 0.6667, 0.6667, 0.1272], ["N", 0.8333, 1.0, 0.1272], ["N", 0.6667, 0.1667, 0.1272], ["N", 0.8333, 0.5, 0.1272], ["N", 0.0, 0.8333, 0.1272], ["N", 1.0, 0.3333, 0.1272], ["Ga", 0.1667, 0.6667, 0.1699], ["Ga", 0.3333, 1.0, 0.1699], ["Ga", 0.1667, 0.1667, 0.1699], ["Ga", 0.3333, 0.5, 0.1699], ["Ga", 0.5, 0.8333, 0.1699], ["Ga", 0.5, 0.3333, 0.1699], ["Ga", 0.6667, 0.6667, 0.1699], ["Ga", 0.8333, 1.0, 0.1699], ["Ga", 0.6667, 0.1667, 0.1699], ["Ga", 0.8333, 0.5, 0.1699], ["Ga", 0.0, 0.8333, 0.1699], ["Ga", 1.0, 0.3333, 0.1699], ["N", 0.0, 0.5, 0.1838], ["N", 0.1667, 0.8333, 0.1838], ["N", 0.0, 0.0, 0.1838], ["N", 0.1667, 0.3333, 0.1838], ["N", 0.3333, 0.6667, 0.1838], ["N", 0.3333, 0.1667, 0.1838], ["N", 0.5, 0.5, 0.1838], ["N", 0.6667, 0.8333, 0.1838], ["N", 0.5, 0.0, 0.1838], ["N", 0.6667, 0.3333, 0.1838], ["N", 0.8333, 0.6667, 0.1838], ["N", 0.8333, 0.1667, 0.1838], ["Ga", 0.0, 0.5, 0.2265], ["Ga", 0.1667, 0.8333, 0.2265], ["Ga", 0.0, 0.0, 0.2265], ["Ga", 0.1667, 0.3333, 0.2265], ["Ga", 0.3333, 0.6667, 0.2265], ["Ga", 0.3333, 0.1667, 0.2265], ["Ga", 0.5, 0.5, 0.2265], ["Ga", 0.6667, 0.8333, 0.2265], ["Ga", 0.5, 0.0, 0.2265], ["Ga", 0.6667, 0.3333, 0.2265], ["Ga", 0.8333, 0.6667, 0.2265], ["Ga", 0.8333, 0.1667, 0.2265], ["N", 0.1667, 0.6667, 0.2405], ["N", 0.3333, 1.0, 0.2405], ["N", 0.1667, 0.1667, 0.2405], ["N", 0.3333, 0.5, 0.2405], ["N", 0.5, 0.8333, 0.2405], ["N", 0.5, 0.3333, 0.2405], ["N", 0.6667, 0.6667, 0.2405], ["N", 0.8333, 1.0, 0.2405], ["N", 0.6667, 0.1667, 0.2405], ["N", 0.8333, 0.5, 0.2405], ["N", 0.0, 0.8333, 0.2405], ["N", 1.0, 0.3333, 0.2405], ["H", 0.3333, 1.0, 0.2627], ["H", 0.1667, 0.1667, 0.2627], ["H", 0.3333, 0.5, 0.2627], ["H", 0.5, 0.8333, 0.2627], ["H", 0.6667, 0.6667, 0.2627], ["H", 0.6667, 0.1667, 0.2627], ["H", 0.8333, 0.5, 0.2627], ["H", 0.0, 0.8333, 0.2627], ["H", 1.0, 0.3333, 0.2627], ["Al", 0.5132, 0.1505, 0.7386], ["Al", 0.0161, 0.271, 0.7276], ["Al", 0.1905, 0.6735, 0.9407], ["O", 0.1483, 0.5098, 0.9154], ["Al", 0.3352, 0.6887, 0.7906], ["N", 0.5965, 0.6192, 0.7205], ["O", 0.1587, 0.4002, 0.7459], ["O", 0.5132, 0.4197, 0.8148], ["O", 0.3106, 0.8328, 0.7005], ["O", 0.8473, 0.2118, 0.9646], ["N", 0.7235, 0.2315, 0.864], ["O", 0.1764, 0.9881, 0.6983], ["Al", 0.9856, 0.4788, 0.7908], ["Al", 0.3349, 0.827, 0.7379], ["Al", 0.5325, 0.2131, 0.6673], ["Al", 0.6436, 0.4601, 0.9411], ["Al", 0.566, 0.2207, 0.884], ["O", 0.9738, 0.5525, 0.8712], ["O", 0.3019, 0.6505, 0.6464], ["O", 0.9412, 0.3455, 0.7047], ["Al", 0.1994, 0.3832, 0.7845], ["N", 0.7403, 0.8834, 0.7668], ["Al", 0.7354, 0.7269, 0.7502], ["N", 0.3428, 0.6586, 0.9563], ["Al", 0.8227, 0.3996, 0.8867], ["O", 0.9977, 0.8739, 0.9203], ["Hf", 0.162, 0.6668, 0.6754], ["O", 0.955, 0.9846, 0.9621], ["Al", 0.3351, 0.2504, 0.7518], ["O", 0.6856, 0.616, 0.7832], ["O", 0.5448, 0.983, 0.9619], ["N", 0.6489, 0.047, 0.8092], ["Hf", 0.1215, 0.1036, 0.9348], ["O", 0.6764, 0.3435, 0.6488], ["Al", 0.929, 0.6539, 0.8454], ["Al", 0.1522, 0.6029, 0.8829], ["O", 0.1585, 0.1261, 0.8478], ["O", 0.8577, 0.1694, 0.653], ["N", 0.4941, 0.0728, 0.911], ["O", 0.4479, 0.2359, 0.8606], ["O", 0.7488, 0.9739, 0.7042], ["O", 0.3549, 0.1859, 0.6535], ["O", 0.4845, 0.4675, 0.9537], ["Al", 0.8223, 0.8619, 0.8756], ["O", 0.3305, 0.845, 0.797], ["O", 0.483, 0.0423, 0.6527], ["N", 0.9795, 0.831, 0.8604], ["O", 0.2242, 0.8424, 0.9569], ["O", 0.1712, 0.5354, 0.7929], ["Al", 0.2723, 0.9697, 0.7855], ["O", 0.5265, 0.3223, 0.75], ["N", 0.3453, 0.3318, 0.7136], ["O", 0.7002, 0.2117, 0.7385], ["O", 0.2038, 0.8411, 0.6516], ["Al", 0.9922, 0.3336, 0.6675], ["Al", 0.0526, 0.206, 0.8348], ["O", 0.3808, 0.4658, 0.7718], ["N", 0.2142, 0.7783, 0.8999], ["O", 0.4997, 0.8102, 0.9075], ["O", 0.3654, 0.6962, 0.7516], ["O", 0.4952, 0.977, 0.7449], ["N", 0.7186, 0.4365, 0.7024], ["O", 0.4871, 0.5579, 0.8646], ["O", 0.3999, 0.082, 0.8135], ["N", 0.7849, 0.6231, 0.9576], ["Al", 0.0505, 0.9636, 0.8308], ["O", 0.4606, 0.1324, 0.7006], ["N", 0.982, 0.4907, 0.6539], ["O", 0.6713, 0.3243, 0.8109], ["O", 0.6565, 0.8156, 0.9603], ["Hf", 0.978, 0.0107, 0.7719], ["Al", 0.4148, 0.892, 0.892], ["Al", 0.3185, 0.5145, 0.6626], ["Hf", 0.7055, 0.023, 0.7419], ["O", 0.9249, 0.3179, 0.8088], ["O", 0.1751, 0.2046, 0.7725], ["Al", 0.5652, 0.4308, 0.719], ["Hf", 0.3057, 0.4568, 0.9317], ["Al", 0.8616, 0.0281, 0.673], ["N", 0.2305, 0.0506, 0.9024], ["N", 0.8541, 0.2923, 0.9142], ["N", 0.1657, 0.3406, 0.6552], ["N", 0.9324, 0.6086, 0.806], ["Al", 0.0677, 0.8289, 0.7197], ["O", 0.722, 0.8564, 0.6534], ["O", 0.0034, 0.2642, 0.8643], ["O", 0.449, 0.8786, 0.8546], ["N", 0.2813, 0.1226, 0.9586], ["O", 0.1703, 0.8078, 0.7511], ["N", 0.9307, 0.8118, 0.7463], ["O", 0.2155, 0.361, 0.8244], ["Al", 0.8215, 0.4957, 0.6689], ["O", 0.803, 0.6365, 0.6528], ["O", 0.0148, 0.6803, 0.6978], ["Al", 0.4951, 0.2596, 0.8229], ["Al", 0.7232, 0.5067, 0.8078], ["N", 0.2796, 0.3405, 0.8947], ["Al", 0.5083, 0.814, 0.9453], ["O", 0.2656, 0.5612, 0.696], ["Al", 0.5127, 0.5595, 0.7979], ["O", 0.0342, 0.5228, 0.9603], ["O", 0.9132, 0.1468, 0.7534], ["Al", 0.6361, 0.5473, 0.8773], ["N", 0.9307, 0.0297, 0.8156], ["Al", 0.324, 0.975, 0.679], ["Al", 0.4675, 0.9655, 0.8208], ["O", 0.2829, 0.5977, 0.8619], ["Al", 0.485, 0.721, 0.8535], ["O", 0.7291, 0.7079, 0.8988], ["Al", 0.2958, 0.4432, 0.8602], ["O", 0.0243, 0.1599, 0.7006], ["Hf", 0.8121, 0.7955, 0.9389], ["N", 0.4855, 0.7023, 0.8115], ["N", 0.0946, 0.9196, 0.7959], ["O", 0.6814, 0.8248, 0.8521], ["Al", 0.8519, 0.1734, 0.8839], ["O", 0.9253, 0.4823, 0.7558], ["Hf", 0.7045, 0.9042, 0.8103], ["Hf", 0.1994, 0.1818, 0.6822], ["N", 0.4951, 0.5435, 0.6548], ["Hf", 0.674, 0.1732, 0.9414], ["Hf", 0.6658, 0.6757, 0.6754], ["Al", 0.8218, 0.3852, 0.7269], ["Al", 0.1045, 0.8686, 0.8927], ["Al", 0.0082, 0.7478, 0.7762], ["N", 0.6603, 0.4137, 0.9012], ["O", 0.6421, 0.3153, 0.9608], ["Hf", 0.3589, 0.5271, 0.7293], ["Al", 0.2804, 0.1898, 0.8767], ["N", 0.1387, 0.3078, 0.9541], ["O", 0.7427, 0.5636, 0.8466], ["O", 0.8519, 0.0151, 0.8944], ["Al", 0.9973, 0.3594, 0.9421], ["Al", 0.3217, 0.0161, 0.9336], ["O", 0.0089, 0.0271, 0.6545], ["O", 0.3365, 0.0885, 0.7561], ["Al", 0.7549, 0.2292, 0.823]]}, "definitions": "The barrier for holes is the channel's valence edge less the insulator's, and that for electrons is the insulator's conduction edge less the channel's. By our own rule, the glass's valence edge passes over one filled level for every 20 anions, which in oxides usually puts it 0.2 to 0.7 eV under the highest, and with nitrogen can put it further. Its conduction edge passes over up to as many empty levels that are spread over fewer than ten atoms.", "run_times": ["r²SCAN and HSE06 on the channel's crystal (4 atoms): 11 s on 16 vCPUs (Intel Xeon).", "melt, quench and vibrations of the glass with PET-MAD, 6 runs (122 atoms): 2,250 to 2,827 s each on 4 vCPUs (AMD EPYC).", "r²SCAN relaxation of the glass in the DFT code, 6 runs (122 atoms): 107 to 563 s each on 16 vCPUs (AMD EPYC, Intel Xeon).", "levels of the glass in the DFT code, once with HSE06 and twice with dielectric-dependent PBE0, 6 runs (122 atoms): 237 to 898 s each on 16 vCPUs (AMD EPYC, Intel Xeon).", "melt and quench of the insulator on the channel with PET-MAD, 10 runs (305 atoms): 1,563 to 2,465 s each on 16 vCPUs (AMD EPYC).", "r²SCAN relaxation of the stack in the DFT code, 10 runs (395 atoms): 376 to 1,058 s each on 16 vCPUs (AMD EPYC, Intel Xeon)."]}